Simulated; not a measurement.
{"formula": "ZrAuInGa", "space_group": "Pmmm", "property": "relaxed structure and formation energy", "method": {"name": "r²SCAN", "program": "dft", "known_error": "On alloys and other crystals with few anions or none in our tests, it missed measured formation enthalpies by 0.05 eV per atom and volumes by 1.5% on average. Its competing phases and elements may have used any of our builds. Put on one zero, their energies agreed within 0.13 meV per atom in nine of ten, but about one magnetic run in fifty ended in another state."}, "notes": ["A learned potential took the relaxation's first steps, and DFT finished it. No distortion of lower symmetry was looked for, except any that an order of spins or orbitals brings, so the crystal may be unstable against one.", "The values with spin–orbit coupling rest on a further run, with no atom moved. All the others leave it out.", "The hull is built from a list of measured and predicted phases of these elements, in the same method. Most of those were relaxed by a learned potential and then loosely by DFT, which in a few left the potential's cell as it was.", "In our tests the cohesive energies of 22 transition metals missed by 0.4 eV per atom on average, and a compound carries its elements' errors in proportion.", "The states at the Fermi level are averaged over about 0.1 eV.", "Our list of phases has no other structure of this formula, so none was compared."], "values": {"formation_energy_eV_per_atom": -0.49, "energy_above_hull_meV_per_atom": 72, "cohesive_energy_eV_per_atom": 4.08, "band_gap_eV": 0.0, "states_at_fermi_level_per_eV_per_atom": 0.31, "unenhanced_sommerfeld_coefficient_mJ_per_K2_per_mol_of_atoms": 0.74, "density_g_per_cm3": 10.29, "volume_Å3_per_atom": 19.08, "magnetic_order": "none", "formation_energy_with_spin_orbit_eV_per_atom": -0.5, "band_gap_with_spin_orbit_eV": 0.0, "states_at_fermi_level_with_spin_orbit_per_eV_per_atom": 0.32, "dimensions_of_bonding": 3, "is_polar": false, "nearest_neighbours_Å": {"Au–In": 2.92, "Zr–Ga": 2.92}, "neighbours": {"Zr": "4 Ga at 2.92 Å, 4 Au at 3.04 Å and 4 In at 3.05 Å [cuboctahedron]", "Au": "4 In at 2.92 Å, 4 Zr at 3.04 Å and 4 Ga at 3.05 Å [cuboctahedron]", "In": "4 Au at 2.92 Å, 4 Ga at 3.04 Å and 4 Zr at 3.05 Å [cuboctahedron]", "Ga": "4 Zr at 2.92 Å, 4 In at 3.04 Å and 4 Au at 3.05 Å [cuboctahedron]"}, "lowest_mixture_of_other_formulas": [{"formula": "AuIn2", "space_group": "Fm-3m", "share_of_atoms": 0.281, "formation_energy_eV_per_atom": -0.312, "structure_is_from": "the Materials Project"}, {"formula": "ZrAuGa", "space_group": "P-6m2", "share_of_atoms": 0.281, "formation_energy_eV_per_atom": -0.68, "structure_is_from": "the Materials Project"}, {"formula": "Zr3Ga5", "space_group": "Cmcm", "share_of_atoms": 0.25, "formation_energy_eV_per_atom": -0.673, "structure_is_from": "the Materials Project"}, {"formula": "ZrAuIn", "space_group": "F-43m", "share_of_atoms": 0.188, "formation_energy_eV_per_atom": -0.617, "structure_is_from": "the Materials Project"}], "energy_above_that_mixture_meV_per_atom": 72}, "structure": {"cell": {"a": 4.121, "b": 4.135, "c": 4.478}, "sites": [["Zr", "1a", 0, 0, 0], ["Au", "1d", 0.5, 0, 0.5], ["In", "1g", 0, 0.5, 0.5], ["Ga", "1f", 0.5, 0.5, 0]], "relaxed_in": "r²SCAN", "before_relaxation": {"source": "a calculated one from the Alexandria database", "space_group": "Pmmm", "cell": {"a": 4.162, "b": 4.17, "c": 4.508}, "sites": [["Zr", "1a", 0, 0, 0], ["Au", "1d", 0.5, 0, 0.5], ["In", "1g", 0, 0.5, 0.5], ["Ga", "1f", 0.5, 0.5, 0]]}}, "notes_on_the_results": {"notes": ["The formation energy is relative to ω-Zr (lower in r²SCAN than its usual form), fcc Au, tetragonal In and α-Ga.", "No lower state came from starting with parallel or opposed spins."]}, "run_times": {"relaxation_and_ground_state": ["The learned potential PET-MAD, first guess at the structure, which DFT may not use (4 atoms): 10 s on 4 vCPUs (AMD EPYC).", "r²SCAN single point, 10 runs: from 7 s (4 atoms, 400 k-points, light settings) to 17 s (8 atoms, 200 k-points, spin-polarised, light settings) on 4 vCPUs (AMD EPYC), summing to 2.1 min.", "r²SCAN relaxation (4 atoms, 490 k-points, 4 steps): 17 s on 4 vCPUs (AMD EPYC).", "r²SCAN relaxation (4 atoms, 2,808 k-points, 5 steps): 19 s on 16 vCPUs (AMD EPYC).", "r²SCAN single point with band energies (4 atoms, 588 k-points, bands at 452 k-points): 19 s on 4 vCPUs (AMD EPYC).", "r²SCAN single point with density of states (4 atoms, 2,000 k-points): 24 s on 4 vCPUs (AMD EPYC).", "r²SCAN+SOC single point with density of states (4 atoms, 2,000 k-points): 23 s on 16 vCPUs (AMD EPYC).", "Together these used 24 vCPU-minutes."]}}